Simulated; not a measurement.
{"material": "amorphous SiO₂/largely crystalline HfO₂ with an oxide layer of 75% Gd and 25% Lu", "family": "dipole layers between amorphous silica and largely crystalline hafnia", "design": {"dopant": "Gd", "codopant": "Lu", "share": 25}, "added_cations_1e14_per_cm2": {"Gd": 5.44, "Lu": 1.81}, "method": "Learned potentials made this structure. NEP89 quenched the two films, and PET-MAD relaxed them, and then, with every mass set to 25 u, melted the middle of the stack at 5000 K, held it at 3200 K for 4.5 ps, cooled it to 1400 K in 9 ps and then to 100 K, and relaxed it. r²SCAN in VASP at 420 eV (PAW, Γ point, dipole correction) then relaxed it for up to 12 steps, towards 0.12 eV/Å. Atoms tagged 0 stayed where the potentials put them, and those tagged 2 moved as one body. A threshold shift is the vacuum step of a blank, which is the same stack with a layer of HfO₂, less this stack's. The learned potential is poor for open 4f shells, so it melted Y in place of Gd, and only the DFT relaxation tells the two apart. There Gd is trivalent, with its 4f electrons held in the core, so their levels are left out of the gap. Our DFT code has no PAW file of Eu, Gd or Yb with 4f in the core, so VASP calculated these cells. The undoped ones are our DFT code's.", "check_against_measurements": "This method missed its check: for six elements, differences between mean shifts were 0.32 V off, where 0.25 was allowed and predicting no change gives 0.44. That supports a large change's direction, and not its size. The other quantities are unchecked. Measured with Gd alone, in other stacks: about −0.35 V from a cap of unknown dose, though +0.11 V without the gate's silicon overlayer (Caraveo-Frescas et al., Applied Physics Letters, 2012). No measured shift was compared for Lu.", "limits": "There is no silicon channel, gate metal or fixed charge, and the layer was put at the interface by hand. The potentials have no explicit long-range electrostatics. PET-MAD's energies favour large dipoles more than r²SCAN's do, so it probably exaggerates differences between layers. The slab's free faces can set its gap. The melt's height is fixed by an assumed volume for each oxide, which the added thickness mostly repeats.", "note": "This is one small glass. Its step scatters from glass to glass by 0.6 to 1.2 V, depending on the layer, so only the mean of many is a prediction. A state's shares are of its weight inside VASP's PAW spheres, and another division would give other shares.", "zero_of_the_shifts": "The blank only adds HfO₂ to HfO₂, which should shift nothing, yet its vacuum step lies 0.26 ± 0.05 V from that of the stack with no layer, for an unknown cause. So the zero of these shifts is unsure by about that much, and those from the blank were mostly more negative than the measured ones.", "threshold_shift_of_all_cells_V": {"mean": -0.464, "standard_error": 0.085, "cells": 128, "mean_from_the_stack_with_no_layer": -0.2}, "r2SCAN": {"vacuum_step_hafnia_less_silica_eV": -1.746, "slab_gap_eV": 4.001, "highest_filled_state_shares": {"O": 0.91, "Si": 0.01, "Hf": 0.01, "Gd": 0.06, "Lu": 0.01}, "lowest_empty_state_shares": {"O": 0.15, "Si": 0.0, "Hf": 0.73, "Gd": 0.12, "Lu": 0.0}, "threshold_shift_V": 0.719, "largest_force_left_eV_per_angstrom": 0.225, "dopants": {"Gd": {"effective_coordination_number": 5.18, "oxygen_bond_angstrom": 2.267, "share_of_its_oxygens_on_Si": 0.48, "share_of_its_oxygens_on_Hf": 0.59}, "Lu": {"effective_coordination_number": 4.89, "oxygen_bond_angstrom": 2.179, "share_of_its_oxygens_on_Si": 1.0, "share_of_its_oxygens_on_Hf": 0.0}}, "Si_O_Si_bridges": 39, "oxygens_on_one_Si": 18, "O_O_bonds": 0}, "structure_from_the_learned_potentials": {"cell_angstrom": [10.5, 10.5, 29.0], "elements": "O Si O Si O O O O O O Si O Si O O O O Si O Si O O O Si O O Si O O O O Si Si Si O O Si O Si O O O O O O O Si Si Si O Si O Si Si O Si O O O O Si O Si Si O O O O O O Si O O Hf O O O O O O O Hf O O Hf O O Hf Hf Hf Hf O O O O O Hf O O O O O Hf O Hf Hf Hf O Hf O Hf Hf O O O Hf O Hf Hf O O O O Hf O O O O O O Hf O O Hf O O Hf O O Hf Hf O O O O O O O Gd Gd Gd O O O O Gd Gd O Gd O O Lu Lu O", "tags": "10001100010110110101101110011001111100011100111000100111100001000000010011211212221112221112221121211221212112211211211221221222211222112112221111111111111111111111", "positions_angstrom": [[5.508, 1.737, 14.964], [8.499, 0.38, 6.33], [6.005, 5.307, 7.922], [9.253, 5.872, 6.865], [0.863, 10.391, 12.821], [5.955, 1.114, 12.487], [2.183, 1.842, 8.111], [8.112, 10.235, 7.773], [0.698, 2.908, 6.191], [6.361, 8.881, 9.091], [9.8, 2.844, 7.038], [7.984, 7.414, 10.518], [1.018, 2.143, 9.236], [5.594, 0.103, 7.304], [7.03, 3.515, 9.721], [10.34, 2.931, 13.837], [1.512, 9.627, 7.78], [6.607, 8.199, 10.525], [10.091, 1.973, 8.374], [9.204, 6.68, 9.736], [4.5, 4.173, 9.777], [7.318, 10.379, 5.318], [6.478, 0.845, 9.784], [1.92, 5.791, 13.88], [2.281, 4.885, 12.554], [7.854, 5.862, 6.033], [1.434, 7.113, 6.016], [8.691, 3.716, 12.027], [2.814, 8.302, 9.724], [1.994, 0.681, 5.75], [9.397, 4.352, 7.404], [0.077, 0.286, 11.379], [9.105, 2.425, 12.912], [7.654, 4.405, 10.917], [1.118, 0.983, 10.373], [5.125, 7.57, 10.946], [5.011, 2.874, 6.115], [5.503, 6.865, 5.815], [4.252, 7.87, 5.823], [6.809, 9.438, 11.615], [2.892, 8.381, 12.221], [4.394, 10.13, 10.854], [9.069, 6.907, 8.129], [4.816, 9.271, 5.107], [0.152, 6.763, 10.476], [4.398, 3.124, 12.968], [0.309, 9.863, 14.306], [2.5, 8.381, 8.171], [2.096, 2.129, 6.506], [8.59, 2.023, 6.308], [3.816, 8.615, 10.945], [5.71, 4.23, 5.534], [5.738, 3.947, 8.799], [4.709, 1.694, 13.535], [3.627, 0.544, 13.661], [5.865, 0.237, 11.154], [6.573, 5.223, 11.709], [1.685, 7.072, 7.636], [0.053, 6.23, 5.897], [9.991, 10.393, 6.024], [1.025, 9.971, 6.25], [0.522, 6.39, 13.258], [6.66, 10.376, 8.486], [6.28, 5.552, 6.322], [3.852, 8.416, 7.29], [5.303, 1.534, 5.233], [3.381, 3.003, 6.081], [5.571, 2.79, 7.66], [1.128, 8.597, 5.421], [1.05, 3.549, 10.001], [5.718, 0.02, 5.681], [2.946, 6.941, 5.33], [1.728, 5.332, 15.431], [6.457, 6.685, 19.658], [6.358, 9.216, 22.073], [1.394, 8.815, 14.886], [4.604, 4.789, 16.318], [6.356, 3.969, 22.074], [6.0, 0.232, 17.788], [8.108, 3.643, 23.885], [8.108, 8.894, 23.886], [4.606, 5.083, 22.368], [1.186, 5.287, 20.234], [1.136, 10.468, 20.291], [9.912, 0.983, 19.761], [9.857, 9.217, 22.07], [1.114, 1.201, 23.833], [8.106, 10.332, 22.36], [9.716, 2.118, 15.635], [1.234, 3.868, 18.409], [6.601, 1.739, 16.514], [9.86, 1.242, 21.879], [4.608, 1.201, 23.832], [2.854, 3.97, 22.075], [8.087, 0.454, 16.177], [9.403, 9.175, 13.928], [4.608, 10.331, 22.361], [4.632, 5.374, 20.212], [1.105, 3.641, 23.893], [4.499, 6.823, 18.242], [8.11, 10.444, 20.153], [6.357, 6.493, 21.883], [2.856, 7.747, 23.464], [8.098, 5.288, 20.245], [2.856, 2.494, 23.46], [4.662, 4.453, 18.243], [9.857, 2.496, 23.461], [0.482, 2.842, 16.934], [3.346, 6.264, 16.247], [1.102, 8.894, 23.887], [1.107, 5.081, 22.367], [8.109, 4.083, 18.39], [8.417, 7.487, 18.935], [2.859, 1.247, 21.873], [9.959, 10.287, 18.156], [9.972, 6.491, 19.678], [4.603, 3.641, 23.888], [2.814, 6.649, 19.676], [4.408, 9.13, 18.282], [9.86, 3.966, 22.074], [8.1, 1.204, 23.83], [8.452, 2.421, 19.387], [1.113, 6.453, 23.837], [1.106, 10.333, 22.36], [9.927, 4.972, 18.306], [2.862, 6.497, 21.88], [2.855, 9.221, 22.078], [9.856, 6.493, 21.883], [8.109, 6.453, 23.838], [3.362, 8.378, 16.597], [2.712, 1.182, 19.703], [6.355, 1.243, 21.874], [4.608, 8.89, 23.886], [6.358, 7.745, 23.465], [2.842, 0.1, 18.007], [6.066, 2.913, 18.209], [9.857, 7.749, 23.462], [0.901, 2.405, 19.697], [8.147, 3.157, 16.559], [6.355, 2.496, 23.458], [8.109, 5.083, 22.365], [4.607, 6.45, 23.842], [4.51, 0.303, 20.165], [3.263, 2.975, 18.807], [6.161, 8.576, 19.156], [3.328, 6.681, 14.193], [5.823, 9.057, 14.763], [8.91, 5.129, 10.136], [3.711, 9.021, 14.336], [7.402, 10.105, 13.951], [4.429, 4.828, 11.785], [8.159, 1.794, 14.036], [3.264, 8.516, 19.711], [0.292, 0.432, 15.516], [0.953, 7.526, 18.789], [1.255, 9.342, 17.244], [6.392, 1.338, 19.74], [2.597, 5.342, 18.006], [7.929, 9.443, 18.048], [6.597, 5.382, 18.159], [9.384, 1.304, 11.783], [0.357, 4.764, 11.495], [0.713, 8.119, 12.07], [10.07, 9.387, 10.851]]}, "structure_after_r2SCAN": {"cell_angstrom": [10.5, 10.5, 29.0], "elements": "O Si O Si O O O O O O Si O Si O O O O Si O Si O O O Si O O Si O O O O Si Si Si O O Si O Si O O O O O O O Si Si Si O Si O Si Si O Si O O O O Si O Si Si O O O O O O Si O O Hf O O O O O O O Hf O O Hf O O Hf Hf Hf Hf O O O O O Hf O O O O O Hf O Hf Hf Hf O Hf O Hf Hf O O O Hf O Hf Hf O O O O Hf O O O O O O Hf O O Hf O O Hf O O Hf Hf O O O O O O O Gd Gd Gd O O O O Gd Gd O Gd O O Lu Lu O", "tags": "10001100010110110101101110011001111100011100111000100111100001000000010011211212221112221112221121211221212112211211211221221222211222112112221111111111111111111111", "positions_angstrom": [[5.524, 1.694, 14.97], [8.499, 0.38, 6.33], [6.005, 5.307, 7.922], [9.253, 5.872, 6.865], [0.973, 10.233, 12.744], [5.999, 1.066, 12.484], [2.183, 1.842, 8.111], [8.112, 10.235, 7.773], [0.698, 2.908, 6.191], [6.396, 8.86, 9.061], [9.8, 2.844, 7.038], [8.031, 7.362, 10.507], [1.013, 2.137, 9.232], [5.594, 0.103, 7.304], [7.04, 3.495, 9.685], [10.431, 2.821, 13.716], [1.512, 9.627, 7.78], [6.666, 8.157, 10.477], [10.091, 1.973, 8.374], [9.254, 6.629, 9.726], [4.524, 4.2, 9.802], [7.318, 10.379, 5.318], [6.473, 0.833, 9.786], [1.982, 5.722, 13.856], [2.28, 4.748, 12.569], [7.854, 5.862, 6.033], [1.434, 7.113, 6.016], [8.784, 3.546, 11.894], [2.822, 8.281, 9.723], [1.994, 0.681, 5.75], [9.397, 4.352, 7.404], [0.1, 0.169, 11.366], [9.127, 2.323, 12.881], [7.707, 4.327, 10.891], [1.064, 1.0, 10.393], [5.189, 7.506, 10.886], [5.011, 2.874, 6.115], [5.503, 6.865, 5.815], [4.252, 7.87, 5.823], [6.852, 9.394, 11.571], [2.987, 8.243, 12.194], [4.432, 10.058, 10.864], [9.069, 6.907, 8.129], [4.816, 9.271, 5.107], [0.214, 6.656, 10.445], [4.509, 3.117, 12.951], [0.456, 9.741, 14.261], [2.5, 8.381, 8.171], [2.096, 2.129, 6.506], [8.59, 2.023, 6.308], [3.877, 8.536, 10.91], [5.71, 4.23, 5.534], [5.738, 3.947, 8.799], [4.762, 1.678, 13.524], [3.652, 0.545, 13.592], [5.893, 0.196, 11.152], [6.68, 5.123, 11.777], [1.685, 7.072, 7.636], [0.053, 6.23, 5.897], [9.991, 10.393, 6.024], [1.025, 9.971, 6.25], [0.608, 6.36, 13.22], [6.66, 10.376, 8.486], [6.28, 5.552, 6.322], [3.852, 8.416, 7.29], [5.303, 1.534, 5.233], [3.381, 3.003, 6.081], [5.571, 2.79, 7.66], [1.128, 8.597, 5.421], [1.075, 3.551, 9.976], [5.718, 0.02, 5.681], [2.946, 6.941, 5.33], [1.822, 5.334, 15.43], [6.666, 6.663, 19.536], [6.569, 9.214, 21.93], [1.531, 8.708, 14.878], [4.779, 4.796, 16.206], [6.567, 3.967, 21.931], [6.201, 0.222, 17.635], [8.32, 3.641, 23.742], [8.319, 8.892, 23.743], [4.817, 5.081, 22.225], [1.386, 5.266, 20.108], [1.342, 10.476, 20.151], [10.114, 0.995, 19.634], [10.068, 9.215, 21.927], [1.326, 1.199, 23.69], [8.318, 10.33, 22.217], [9.896, 2.057, 15.555], [1.433, 3.851, 18.253], [6.808, 1.75, 16.36], [10.071, 1.24, 21.736], [4.82, 1.199, 23.689], [3.065, 3.968, 21.932], [8.298, 0.454, 16.079], [9.544, 9.059, 13.914], [4.819, 10.329, 22.218], [4.842, 5.341, 20.09], [1.316, 3.639, 23.75], [4.69, 6.796, 18.154], [8.33, 10.435, 20.028], [6.568, 6.491, 21.74], [3.068, 7.745, 23.321], [8.3, 5.256, 20.12], [3.067, 2.492, 23.317], [4.869, 4.444, 18.117], [10.068, 2.494, 23.318], [0.682, 2.81, 16.802], [3.511, 6.247, 16.156], [1.314, 8.892, 23.744], [1.318, 5.079, 22.224], [8.303, 4.067, 18.248], [8.602, 7.434, 18.83], [3.07, 1.245, 21.73], [10.149, 10.324, 18.037], [10.159, 6.432, 19.56], [4.814, 3.639, 23.745], [3.016, 6.618, 19.56], [4.608, 9.137, 18.188], [10.071, 3.964, 21.931], [8.311, 1.202, 23.687], [8.667, 2.418, 19.248], [1.324, 6.451, 23.694], [1.317, 10.331, 22.216], [10.129, 4.928, 18.19], [3.073, 6.495, 21.737], [3.066, 9.219, 21.935], [10.068, 6.491, 21.74], [8.32, 6.451, 23.695], [3.585, 8.352, 16.511], [2.919, 1.19, 19.573], [6.566, 1.241, 21.731], [4.819, 8.888, 23.743], [6.569, 7.743, 23.322], [3.07, 0.118, 17.894], [6.276, 2.919, 18.04], [10.068, 7.747, 23.319], [1.11, 2.394, 19.532], [8.369, 3.145, 16.454], [6.566, 2.494, 23.315], [8.32, 5.081, 22.222], [4.818, 6.448, 23.699], [4.696, 0.24, 20.036], [3.48, 2.966, 18.696], [6.341, 8.55, 19.054], [3.446, 6.561, 14.103], [5.957, 9.018, 14.651], [8.943, 5.085, 10.132], [3.826, 9.012, 14.274], [7.574, 10.052, 13.86], [4.475, 4.884, 11.828], [8.155, 1.859, 14.059], [3.369, 8.5, 19.52], [0.459, 0.383, 15.395], [1.119, 7.468, 18.675], [1.462, 9.294, 17.219], [6.587, 1.329, 19.588], [2.806, 5.318, 17.906], [8.133, 9.402, 17.901], [6.792, 5.366, 18.046], [9.328, 1.036, 11.913], [0.384, 4.669, 11.506], [0.833, 8.008, 11.956], [10.156, 9.274, 10.776]]}, "run_times": ["melt and quench of 2 cells with the learned potential PET-MAD, 64 runs (164 atoms): 1,991 to 5,593 s each on 4 vCPUs (AMD EPYC, Intel Xeon).", "r²SCAN relaxation in VASP, 128 runs (164 atoms): 2,190 to 6,919 s each on 16 vCPUs (AMD EPYC, Intel Xeon).", "a step, with no result as it stopped with an error, 8 runs: 3,705 to 4,633 s each on 16 vCPUs (AMD EPYC, Intel Xeon)."]}